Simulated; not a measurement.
{"step": "BHN(C(CH3)(NCH3))(CH3)* → BN(C(CH3)(NCH3))(CH3)* + H*", "face": "Ir(111)", "about": "Part of a network of reactions for the thermal atomic layer deposition of Ir on itself. The slab was cut from the crystal at rev-vdW-DF2's lattice (a = 3.859 Å), and is 11.1 Å thick, with its lowest 67% of atoms held. In rev-vdW-DF2's tests of this slab with Cl, CO and an adatom, a finer k-mesh than the energies' moved an energy of adsorption by up to 0.02 eV (1.0%), a wider cell (where the site was the same) by 0.05 eV (2.3%), and more held layers by 0.06 eV (2.9%), where the percentages are of those energies' mean size.", "method": "Plane-wave PAW DFT in our DFT code. rev-vdW-DF2 made the structures and vibrations, from starts that learned potentials proposed, and r²SCAN+rVV10, optB88-vdW and RPBE are single points on those structures. optB88-vdW is close kin to rev-vdW-DF2, so their agreement shows little, and RPBE has no dispersion, so it binds large fragments too weakly. A star marks what is adsorbed. Each fragment is alone in its cell on a clean face, where a film that grows is crowded and rough. Energies are electronic, with no zero-point energy unless they say so. The slab is Ir96, with its lowest 64 atoms held, in a cell of 1.03 nm² by 27.5 Å, with a dipole correction. Its k-mesh is 2×2 shifted for structures and 3×3 shifted for energies, which are extrapolated from a Gaussian smearing of 0.2 eV. Each energy had a search for lower electronic states. rev-vdW-DF2's also tested for a magnet, and the other methods have spin only where it found one. Wavenumbers are with the slab held still, so by the reduced mass the stretch of a bond to one of its atoms is too low, by up to about half where that atom is much the lighter. Reactants and products are each at their lowest found, and apart, from runs that aren't among those timed here. Atoms count as bonded within 1.22 times the sum of their covalent radii plus 0.1 Å, and hollows of different stacking aren't told apart.", "search": "The learned potential PET-MAD began 18 scans and 40 guesses with the bonds half made, and refined the lowest, which it also tried at 24 other places. Another learned potential climbed from 32 copies of the lowest tops. DFT tried 4 of the lowest paths, and a lower one may exist. Moves between sites and conformers are taken to be faster than the step. One calculator jumped between all these structures, which is the likely cause of any warning on its trajectory's energy.", "known_errors": ["Against 15 barriers of small molecules on Ru, Rh, Ir and NiAl, derived from measurements (three are those of functionals that match molecular beams, one of them RPBE), the mean absolute error was 0.41 eV (46% of the mean size) in rev-vdW-DF2, 0.50 (55%) in r²SCAN+rVV10, 0.35 (39%) in optB88-vdW and 0.16 (18%) in RPBE. On average rev-vdW-DF2 put the 7 from the gas 0.56 eV (77%) too low, the 5 splittings on the surface 0.29 eV (31%) too low and the 3 recombinations 0.28 eV (22%) too high. In rev-vdW-DF2, 29 differences between them of over 0.2 eV (0.87 on average) were 58% off, and 86% had the right sign. So rev-vdW-DF2 missed our pass mark (0.2 eV and 25%, with differences under 50% off and 85% right in sign). RPBE met it. Trends between faces are barely tested. No measured case had a halogen, a precursor or a large ligand, or was on Mo or a silicide.", "A random 162 steps were searched again on PET-MAD alone, about three times as hard and from another seed. In rev-vdW-DF2 its top was over 0.1 eV lower (about 14% of a typical barrier) in 24, and that much higher in 11. Only 10 of the lower ones were converged saddles that lead to the products, and those were at most 0.5 eV lower.", "As a test of the program alone, VASP made r²SCAN+rVV10 single points on the same structures for 1099 steps of smaller fragments without spin. Its barriers differed from our DFT code's by a mean 0.004 eV (0.6% of their mean size), and by at most 0.03."], "outcome": "The top is a saddle that was converged on DFT's forces, with a negative curvature along its mode. DFT relaxations from its two sides gave the structures before and after it. Those could stop at 0.05 eV/Å, so either may be a shelf and no true minimum.", "top_above_the_reactants_eV": {"rev-vdW-DF2": 0.0, "r²SCAN+rVV10": -0.01, "optB88-vdW": 0.0, "RPBE": 0.0, "range": "0.01 eV, of values near zero (0.01 eV without RPBE)"}, "reaction_energy_eV": {"rev-vdW-DF2": -0.63, "r²SCAN+rVV10": -0.61, "optB88-vdW": -0.72, "RPBE": -1.15, "range": "0.54 eV, 69% of their mean size (0.11 eV without RPBE)", "signs": "agree"}, "rates": {"about": "By transition-state theory, at kT/h over the highest in free energy of the top and the two sides, with no tunnelling, diffusion or count of equivalent paths. Where two fragments meet, a constant is per site, and is to be multiplied by both coverages. The adsorbate's atoms vibrate harmonically on a rigid slab, with imaginary modes and those under 50 cm⁻¹ raised to that, which understates the entropy of what is loosely bound.", "°C": [200, 300, 400], "forward": {"rev-vdW-DF2_zero_point_change_to_the_top_eV": -0.03, "rev-vdW-DF2_prefactor_over_the_top_at_300_°C_per_s": "7.4e+12", "log10_rate_constant_per_s": {"rev-vdW-DF2": [13.0, 13.1, 13.1], "r²SCAN+rVV10": [13.0, 13.1, 13.1], "optB88-vdW": [13.0, 13.1, 13.1], "RPBE": [13.0, 13.1, 13.1], "range": [0.0, 0.0, 0.0], "range_without_RPBE": [0.0, 0.0, 0.0]}}, "backward": {"rev-vdW-DF2_zero_point_change_to_the_top_eV": -0.08, "rev-vdW-DF2_prefactor_over_the_top_at_300_°C_per_s": "4.1e+11", "log10_rate_constant_per_s": {"rev-vdW-DF2": [5.6, 6.7, 7.5], "r²SCAN+rVV10": [5.7, 6.8, 7.6], "optB88-vdW": [4.5, 5.8, 6.8], "RPBE": [0.0, 2.1, 3.6], "range": [5.7, 4.7, 4.0], "range_without_RPBE": [1.2, 1.0, 0.8]}}}, "in_rev-vdW-DF2": {"apart": {"BHN(C(CH3)(NCH3))(CH3)*": "B to 3 Ir; H to 1 Ir; N to 1 Ir (×2); C to 1 Ir", "BN(C(CH3)(NCH3))(CH3)*": "B to 3 Ir; N to 1 Ir", "H*": "H to 1 Ir"}, "along_the_path": {"before": {"eV_against_the_top_on_the_structures_mesh": 0.0, "parting_B1–H2_Å": 1.47, "bonded": "B to 3 Ir; H to 1 Ir; N to 1 Ir (×2); C to 1 Ir"}, "top": {"eV_against_the_top_on_the_structures_mesh": 0.0, "parting_B1–H2_Å": 1.61, "bonded": "B to 3 Ir; H to 1 Ir; N to 1 Ir (×2); C to 1 Ir"}, "after": {"eV_against_the_top_on_the_structures_mesh": -0.08, "parting_B1–H2_Å": 2.3, "bonded": "B to 3 Ir; H to 1 Ir; N to 1 Ir (×2); C to 1 Ir"}}, "at_the_top": {"bonds_to_the_slab_Å": {"B1–Ir(s)": [2.03, 2.14, 2.16], "H2–Ir(s)": [1.67], "N3–Ir(s)": [2.16], "C8–Ir(s)": [2.19], "N13–Ir(s)": [2.02]}, "own_bonds_Å": {"B1–N3": 1.48, "N3–C4": 1.48, "N3–C8": 1.52, "C8–C9": 1.52, "C8–N13": 1.42, "N13–C14": 1.45}, "bader_charge_e": 0.02, "bader_charges_e": {"B1": 0.98, "N3": -1.28, "C4": 0.3, "C8": 0.51, "C9": 0.02, "N13": -0.92, "C14": 0.33}, "work_function_eV": {"clean": 5.75, "with_it": 4.33}, "d_band_centre_of_the_bonded_atoms_when_clean_eV": -2.13, "largest_move_of_a_slab_atom_Å": 0.17, "wavenumbers_cm-1": "257i 87 139 152 167 205 226 253 278 290 301 320 354 375 483 498 523 536 610 628 727 816 910 1008 1030 1044 1074 1084 1105 1130 1189 1224 1347 1374 1381 1404 1410 1419 1430 1433 1439 1863 2804 2912 2936 2944 3006 3013 3021 3039 3039", "structure_Å": "B1 0.00 0.00 1.36; H2 0.05 1.55 1.82; N3 1.00 -0.84 2.06; C4 1.91 -0.31 3.09; H5 2.09 0.76 2.89; H6 1.46 -0.43 4.09; H7 2.87 -0.84 3.05; C8 0.80 -2.35 2.09; C9 -0.15 -2.74 3.21; H10 -1.10 -2.20 3.08; H11 0.27 -2.48 4.20; H12 -0.36 -3.82 3.19; N13 2.08 -2.96 2.05; C14 2.36 -4.06 2.95; H15 1.75 -4.96 2.71; H16 3.42 -4.34 2.86; H17 2.14 -3.77 3.99; Ir(s) 1.54 -0.61 -0.02; Ir(s) 0.08 1.77 0.16; Ir(s) -1.40 -0.64 0.04; Ir(s) 0.06 -2.95 0.12; Ir(s) 2.82 -3.01 0.16"}}, "run_times": ["a search for a fragment's poses with the learned potential PET-MAD (113 atoms): 1,502 s on 16 vCPUs (Intel Xeon).", "a search for a step's saddles with the learned potential PET-MAD (113 atoms): 1,814 s on 16 vCPUs (Intel Xeon).", "rev-vdW-DF2 search for a saddle and its ends in our DFT code, with the learned potential PET-MAD choosing the steps, 2 runs (113 atoms): 485 to 2,340 s each on 16 vCPUs (AMD EPYC, Intel Xeon).", "rev-vdW-DF2 relaxation of a slab in our DFT code (96 atoms): 58 s on 16 vCPUs (AMD EPYC).", "rev-vdW-DF2 single point on a slab in our DFT code, with a search for lower electronic states, 3 runs (96 to 113 atoms): 30 to 513 s each on 16 vCPUs (AMD EPYC).", "r²SCAN+rVV10 single point on a slab in our DFT code, with a search for lower electronic states, 2 runs (96 to 113 atoms): 206 to 289 s each on 16 vCPUs (AMD EPYC).", "optB88-vdW single point on a slab in our DFT code, with a search for lower electronic states, 2 runs (96 to 113 atoms): 52 to 287 s each on 16 vCPUs (AMD EPYC, Intel Xeon).", "RPBE single point on a slab in our DFT code, with a search for lower electronic states, 2 runs (96 to 113 atoms): 39 to 56 s each on 16 vCPUs (AMD EPYC).", "searches for saddles and their ends with a learned potential, and not DFT (113 atoms): 17 s on one shared H100.", "rev-vdW-DF2 force constants of an adsorbate by finite differences in our DFT code, 3 runs (113 atoms): 898 to 2,013 s each on 16 vCPUs (AMD EPYC)."]}